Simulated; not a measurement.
{"formula": "Mn3CrSn2(PO4)6", "space_group": "P1", "property": "band gap", "method": {"name": "HSE06, without phonons or spin–orbit coupling, but for the values that name the coupling", "program": "dft", "known_error": "In our tests on 44 magnetic insulators of 3d metals, HSE06 missed the measured gap, mostly an edge of absorption, by 0.7 eV on average, and was usually too wide."}, "notes": ["Whether the gap is direct is judged in the zone of the magnetic cell, which is twice as large as the crystal's primitive cell and folds its bands.", "HSE06 can hold up moments and open a false gap in a compound that is really a metal, as many with one d electron or a mixed valence are.", "That is with the moments along c, and is only an estimate, since a magnet's band edges may be other states in the two methods.", "The remaining notes are on the crystal's structure and ground state.", "r²SCAN+U can choose the wrong magnetic order, or give one to a crystal that really has none.", "With a U, an order of the d orbitals can distort a crystal far more than it really does."], "caution": "The crystal's structure or ground state is in some doubt; see the notes after the results.", "structure": {"cell": {"a": 8.38, "b": 8.437, "c": 8.509, "alpha": 61.65, "beta": 62.1, "gamma": 62.24}, "sites": [["Mn", "1a", 0, 0, 0], ["Mn", "1a", 0.1823, 0.204, 0.1823], ["Mn", "1a", 0.6972, 0.703, 0.6879], ["Cr", "1a", 0.4874, 0.4961, 0.4866], ["Sn", "1a", 0.3411, 0.35, 0.3353], ["Sn", "1a", 0.8441, 0.8541, 0.8411], ["P", "1a", 0.0906, 0.4112, 0.7795], ["P", "1a", 0.3013, 0.8933, 0.5881], ["P", "1a", 0.3999, 0.7935, 0.0929], ["P", "1a", 0.5928, 0.3074, 0.8819], ["P", "1a", 0.7814, 0.1026, 0.4006], ["P", "1a", 0.8908, 0.6027, 0.2918], ["O", "1a", 0.0274, 0.2565, 0.8128], ["O", "1a", 0.0936, 0.4469, 0.2757], ["O", "1a", 0.0973, 0.909, 0.7363], ["O", "1a", 0.1545, 0.3881, 0.9283], ["O", "1a", 0.2456, 0.435, 0.5766], ["O", "1a", 0.2577, 0.8115, 0.0216], ["O", "1a", 0.2877, 0.0969, 0.4379], ["O", "1a", 0.3479, 0.7434, 0.5115], ["O", "1a", 0.3503, 0.9465, 0.1644], ["O", "1a", 0.4249, 0.5876, 0.249], ["O", "1a", 0.4447, 0.2922, 0.0849], ["O", "1a", 0.4505, 0.8508, 0.6676], ["O", "1a", 0.5125, 0.3527, 0.7345], ["O", "1a", 0.576, 0.2567, 0.4267], ["O", "1a", 0.6051, 0.7763, 0.947], ["O", "1a", 0.6728, 0.4581, 0.836], ["O", "1a", 0.7364, 0.5248, 0.3453], ["O", "1a", 0.743, 0.1046, 0.8974], ["O", "1a", 0.7591, 0.9434, 0.6027], ["O", "1a", 0.809, 0.0459, 0.2462], ["O", "1a", 0.8613, 0.6851, 0.4284], ["O", "1a", 0.9062, 0.7491, 0.0867], ["O", "1a", 0.9318, 0.1671, 0.3769], ["O", "1a", 0.9323, 0.6143, 0.7571]], "relaxed_in": "r²SCAN+U (U = 1.7 eV on Mn and 1 eV on Cr)", "starting_structure": "a calculated one from the Alexandria database"}, "values": {"band_gap_eV": 1.66, "gap_type": "indirect, but nearly direct", "least_direct_gap_eV": 1.67, "band_gap_with_spin_orbit_eV": 1.66, "sizes_of_the_largest_moments_within_atomic_spheres_μB": {"Mn": 4.13, "Cr": 2.4}}, "ground_state": {"method": "r²SCAN+U", "program": "dft", "energy_above_hull_meV_per_atom": 101, "band_gap_eV": 0.58, "band_gap_with_spin_orbit_eV": 0.58, "magnetic_order": "antiferromagnetic"}, "notes_on_the_results": {"notes": ["Spin–orbit coupling doesn't change the gap in r²SCAN+U on this structure, and so is taken not to change HSE06's.", "The remaining notes are on the crystal's structure and ground state.", "The crystal's relaxation began in space group R3 with 36 atoms in the primitive cell, and didn't keep that symmetry."]}, "run_times": {"this_property": ["HSE06 single point with band energies (72 atoms, 6 k-points, bands at 8 k-points, spin-polarised): 7.9 min on 32 vCPUs (Intel Xeon)."]}}